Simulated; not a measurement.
{"formula": "YAgSi", "space_group": "P2_1/m", "property": "electric field gradients and quadrupole couplings", "method": {"name": "r²SCAN", "program": "dft", "known_error": "In our tests on 74 crystals, 83 quadrupole couplings of various elements lay typically 10% from the measured ones, and within 25% four times in five, though small ones can be far off."}, "notes": ["The gradients are for atoms at rest. Vzz is the tensor's principal value of largest size. A site's number counts its element's sites in the structure's order."], "caution": "Some of these results are doubtful; see the notes after them.", "structure": {"cell": {"a": 7.074, "b": 4.216, "c": 12.063, "beta": 90.36}, "sites": [["Y", "2e", 0.0222, 0.25, 0.2055], ["Y", "2e", 0.5219, 0.25, 0.1247], ["Y", "2e", 0.6609, 0.25, 0.4202], ["Ag", "2e", 0.005, 0.25, 0.5888], ["Ag", "2e", 0.1482, 0.25, 0.9589], ["Ag", "2e", 0.6409, 0.25, 0.705], ["Si", "2e", 0.2477, 0.25, 0.4118], ["Si", "2e", 0.2657, 0.25, 0.7497], ["Si", "2e", 0.7591, 0.25, 0.9205]], "relaxed_in": "r²SCAN", "starting_structure": "a calculated one from the Alexandria database"}, "values": {"sites": {"Y1": {"Vzz_1e21_V_per_m2": -2.05, "asymmetry": 0.76}, "Y2": {"Vzz_1e21_V_per_m2": 2.98, "asymmetry": 0.54}, "Y3": {"Vzz_1e21_V_per_m2": 2.5, "asymmetry": 0.53}, "Ag1": {"Vzz_1e21_V_per_m2": -1.76, "asymmetry": 0.42, "Vzz_axis": "at 28° to its shortest bond (to Si)"}, "Ag2": {"Vzz_1e21_V_per_m2": -3.69, "asymmetry": 0.82, "Vzz_axis": "at 53° to its shortest bond (to Si)"}, "Ag3": {"Vzz_1e21_V_per_m2": 1.48, "asymmetry": 0.84, "Vzz_axis": "at 78° to its shortest bond (to Si)"}, "Si1": {"Vzz_1e21_V_per_m2": -3.22, "asymmetry": 0.72}, "Si2": {"Vzz_1e21_V_per_m2": -3.36, "asymmetry": 0.2}, "Si3": {"Vzz_1e21_V_per_m2": 3.31, "asymmetry": 0.47}}}, "ground_state": {"method": "r²SCAN", "program": "dft", "energy_above_hull_meV_per_atom": 0, "magnetic_order": "none"}, "notes_on_the_results": {"notes": ["By Löwdin's projections, Ag1's d orbitals hold 9.74 electrons, and dxy + dx²−y² − (dxz + dyz)/2 − dz² is +0.03, with z along the axis of Vzz; Ag2's d orbitals hold 9.71 electrons, and dxy + dx²−y² − (dxz + dyz)/2 − dz² is +0.03, with z along the axis of Vzz; Ag3's d orbitals hold 9.72 electrons, and dxy + dx²−y² − (dxz + dyz)/2 − dz² is −0.01, with z along the axis of Vzz. These counts move charge from anions to cations, so they compare only between sites with like neighbours, and to about 0.03 electron. A positive imbalance makes Vzz more positive, but uneven p orbitals, which aren't counted, often outweigh it.", "At Y1, Y2, Y3, Si1, Si2 and Si3, a coarser mesh of k-points may change the gradient by up to a quarter, or by 0.04 × 10²¹ V/m² where it is small.", "Where the asymmetry is near 1, Vzz's sign and axis say little."]}, "run_times": {"this_property": ["r²SCAN single point with electric field gradients, 2 runs (18 atoms): 19 s (528 k-points) and 21 s (240 k-points) on 16 vCPUs.", "r²SCAN single point (18 atoms, 240 k-points): 20 s on 16 vCPUs (AMD EPYC).", "Together these used 16 vCPU-minutes."]}}